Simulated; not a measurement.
{"formula": "W3Co20B6", "space_group": "Fm-3m", "property": "plasma frequency and Fermi velocity", "method": {"name": "r²SCAN", "program": "The DFT code and BoltzTraP2 26.3.1", "known_error": "In our tests on 28 metals, its plasma frequencies missed the measured ones by 13% in the median and were mostly too high, most of all in the magnets Fe and FeSn, at 1.7 and 2.6 times the measured."}, "notes": ["BoltzTraP2 interpolated the bands from 195 irreducible k-points. The sums over the Fermi surface are at 300 K, without spin–orbit coupling. The plasma frequency is Drude's, unscreened. All electrons are taken to have one mean free path λ, which isn't calculated. Correlations that make electrons heavier are left out.", "These are the figures of the magnetic order that is given, and can change much with that order.", "The remaining notes are on the crystal's structure and ground state.", "r²SCAN puts the magnetic metals Cr, Fe and Co too low in energy beside many of their compounds, so one that has been made can seem unstable, most of all where that element is among its competing phases.", "r²SCAN can give a metal moments that are too large, or that the real one lacks, and can choose the wrong order."], "structure": {"cell": {"a": 10.437}, "sites": [["W", "4a", 0, 0, 0], ["W", "8c", 0.25, 0.25, 0.25], ["Co", "32f", 0.3823, 0.3823, 0.3823], ["Co", "48h", 0, 0.172, 0.172], ["B", "24e", 0.2722, 0, 0]], "relaxed_in": "r²SCAN", "starting_structure": "a calculated one from the Alexandria database"}, "values": {"plasma_frequency_eV": 1.74, "rms_fermi_velocity_1e5_m_per_s": 1.19, "resistivity_times_mean_free_path_1e-16_ohm_m2": 23.1, "spin_polarisation_of_current_percent": 30}, "ground_state": {"method": "r²SCAN", "program": "dft", "energy_above_hull_meV_per_atom": 60, "magnetic_order": "ferromagnetic"}, "notes_on_the_results": {"notes": ["The mean plasma frequency is 1.41 eV for the majority spin and 1.03 eV for the minority spin, which add in squares. In these sums the two spins have 0.23 and 0.58 states per eV and atom, with root-mean-square velocities of 1.82 and 0.83 × 10⁵ m/s. With one relaxation time, the current's spin polarisation is 30%, in favour of the majority spin."]}, "run_times": {"this_property": ["r²SCAN single point with band energies, 10 runs (29 atoms, 432 k-points, spin-polarised): from 20 s (bands at 35 k-points) to 2.8 min (bands at 160 k-points) on 16 vCPUs, summing to 16 min.", "BoltzTraP2, band interpolation and Boltzmann transport, 4 runs (29 atoms): from 6 s (26 bands, 73 irreducible k-points) to 9 s (26 bands, 195 irreducible k-points) on 4 vCPUs (AMD EPYC), summing to 32 s.", "Together these used 4.4 vCPU-hours."]}}